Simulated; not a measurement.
{"material": "amorphous SiO₂/largely crystalline HfO₂ with an oxide layer of 75% Ti and 25% Lu", "family": "dipole layers between amorphous silica and largely crystalline hafnia", "design": {"dopant": "Ti", "codopant": "Lu", "share": 25}, "added_cations_1e14_per_cm2": {"Lu": 1.81, "Ti": 5.44}, "method": "Learned potentials made this structure. NEP89 quenched the two films, and PET-MAD relaxed them, and then, with every mass set to 25 u, melted the middle of the stack at 5000 K, held it at 3200 K for 4.5 ps, cooled it to 1400 K in 9 ps and then to 100 K, and relaxed it. r²SCAN at 500 eV (PAW, Γ point, dipole correction) then relaxed it for up to 12 steps, towards 0.12 eV/Å. Atoms tagged 0 stayed where the potentials put them, and those tagged 2 moved as one body. The undoped stacks' and crystalline oxides' values were calculated beforehand in the DFT code, with the same PAW files. A threshold shift is the vacuum step of a blank, which is the same stack with a layer of HfO₂, less this stack's.", "check_against_measurements": "This method missed its check: for six elements, differences between mean shifts were 0.32 V off, where 0.25 was allowed and predicting no change gives 0.44. That supports a large change's direction, and not its size. The other quantities are unchecked. No measured shift was compared for Lu. Measured with Ti alone, in other stacks: about +0.25 V for 1 nm of its oxide (Maeng et al., Applied Physics Letters 96, 082905, 2010).", "limits": "There is no silicon channel, gate metal or fixed charge, and the layer was put at the interface by hand. The potentials have no explicit long-range electrostatics. PET-MAD's energies favour large dipoles more than r²SCAN's do, so it probably exaggerates differences between layers. The slab's free faces can set its gap. The melt's height is fixed by an assumed volume for each oxide, which the added thickness mostly repeats.", "note": "This is one small glass. Its step scatters from glass to glass by 0.6 to 1.2 V, depending on the layer, so only the mean of many is a prediction. A state's shares are as the DFT code divides it among the atoms, and another division would give other shares.", "zero_of_the_shifts": "The blank only adds HfO₂ to HfO₂, which should shift nothing, yet its vacuum step lies 0.26 ± 0.05 V from that of the stack with no layer, for an unknown cause. So the zero of these shifts is unsure by about that much, and those from the blank were mostly more negative than the measured ones. This layer's mean shift is negative from the blank and positive from the stack with no layer, so the calculation doesn't show which way it moves a threshold.", "threshold_shift_of_all_cells_V": {"mean": -0.099, "standard_error": 0.064, "cells": 126, "mean_from_the_stack_with_no_layer": 0.167}, "r2SCAN": {"vacuum_step_hafnia_less_silica_eV": -1.861, "slab_gap_eV": 2.59, "highest_filled_state_shares": {"O": 0.92, "Si": 0.03, "Hf": 0.01, "Ti": 0.01, "Lu": 0.03}, "lowest_empty_state_shares": {"O": 0.21, "Si": 0.0, "Hf": 0.04, "Ti": 0.75, "Lu": 0.0}, "threshold_shift_V": 0.038, "largest_force_left_eV_per_angstrom": 0.099, "dopants": {"Lu": {"effective_coordination_number": 4.76, "oxygen_bond_angstrom": 2.204, "share_of_its_oxygens_on_Si": 0.44, "share_of_its_oxygens_on_Hf": 0.56}, "Ti": {"effective_coordination_number": 4.29, "oxygen_bond_angstrom": 1.866, "share_of_its_oxygens_on_Si": 0.14, "share_of_its_oxygens_on_Hf": 0.76}}, "Si_O_Si_bridges": 43, "oxygens_on_one_Si": 10, "O_O_bonds": 0}, "structure_from_the_learned_potentials": {"cell_angstrom": [10.5, 10.5, 29.0], "elements": "O O Si O O O O O O Si Si Si Si O O Si O Si O O O Si Si O O Si O O Si O O O O Si O Si Si O O Si O O O O O O O O Si O O O Si O O O O Si Si Si Si O Si Si O O O O O Si O O Hf O O Hf O Hf Hf O O O Hf Hf O O Hf O Hf O Hf O O O Hf O Hf O O O O O Hf O O O O O O O O O O O O O O O O Hf O O Hf Hf O O O Hf O O Hf Hf O O O Hf O O Hf Hf O Hf Hf Hf O Ti Ti O O O O O O O O O O Ti Lu O O Ti Ti Ti Lu O O", "tags": "11001001010010001110111011101010100111100110100101100101011000010011101021212121212121112222221211111221222211121111211111121122221122221221212211111111111111111111111", "positions_angstrom": [[3.714, 5.16, 12.463], [4.51, 8.408, 9.908], [0.344, 5.976, 6.202], [9.718, 9.804, 5.391], [5.207, 2.272, 10.144], [4.152, 6.838, 7.889], [7.251, 0.693, 5.275], [8.404, 2.734, 16.686], [0.529, 8.757, 7.509], [5.812, 0.92, 10.717], [0.458, 9.596, 8.881], [3.5, 6.407, 6.462], [7.175, 7.855, 12.27], [6.832, 5.11, 6.752], [0.654, 3.058, 7.934], [5.507, 4.121, 6.62], [6.766, 0.025, 9.741], [9.838, 9.14, 11.569], [7.726, 5.429, 9.113], [6.113, 8.684, 7.895], [2.942, 2.016, 8.666], [4.141, 2.991, 9.192], [6.927, 5.6, 10.518], [4.323, 5.068, 6.005], [0.442, 7.929, 11.715], [1.925, 7.951, 11.005], [2.552, 6.516, 10.586], [5.189, 3.599, 8.129], [1.327, 2.014, 8.973], [5.562, 2.706, 5.748], [7.37, 4.573, 11.645], [8.28, 10.356, 7.478], [6.649, 1.264, 12.032], [6.818, 10.139, 8.161], [4.544, 0.043, 5.359], [10.432, 10.162, 14.234], [3.71, 3.87, 13.453], [0.883, 10.395, 17.234], [9.733, 9.484, 9.982], [5.759, 1.071, 5.912], [3.595, 9.379, 7.509], [5.705, 8.568, 12.31], [5.006, 0.667, 14.079], [9.48, 6.137, 7.132], [9.403, 0.647, 14.978], [8.721, 3.647, 7.482], [3.735, 7.748, 5.5], [1.715, 8.956, 9.735], [0.486, 8.895, 5.875], [1.03, 2.17, 10.559], [7.365, 7.129, 10.86], [1.92, 6.02, 6.68], [4.563, 8.34, 8.313], [5.28, 5.71, 10.401], [1.916, 9.595, 5.43], [3.311, 4.121, 10.006], [0.292, 7.362, 5.306], [4.458, 9.029, 11.401], [6.008, 1.76, 13.446], [8.717, 0.44, 6.007], [3.476, 9.358, 5.881], [0.119, 4.393, 5.723], [10.071, 3.192, 6.718], [3.751, 5.424, 10.854], [9.642, 1.796, 6.005], [0.574, 0.648, 8.505], [3.02, 8.607, 12.027], [10.44, 10.41, 12.524], [3.609, 4.459, 15.006], [8.234, 5.179, 7.619], [8.401, 8.952, 12.259], [5.866, 0.78, 7.508], [6.679, 5.917, 22.198], [8.29, 5.188, 17.889], [4.93, 7.03, 21.907], [9.668, 4.27, 16.6], [6.677, 4.544, 23.67], [3.672, 1.498, 18.492], [1.431, 3.253, 23.298], [3.734, 8.902, 16.066], [3.181, 4.544, 23.669], [7.088, 8.484, 19.408], [8.43, 8.503, 23.294], [4.826, 4.389, 19.608], [1.432, 9.758, 21.712], [3.358, 6.265, 16.589], [5.07, 10.396, 15.869], [3.239, 1.261, 16.456], [3.178, 5.917, 22.196], [3.179, 9.794, 23.67], [10.18, 0.67, 22.194], [10.18, 4.546, 23.671], [3.18, 2.103, 23.725], [6.68, 7.353, 23.723], [10.443, 7.141, 18.46], [1.431, 4.508, 21.715], [0.827, 2.027, 12.526], [10.052, 5.967, 20.011], [4.902, 2.964, 18.086], [10.268, 3.567, 18.978], [6.33, 4.279, 15.61], [8.428, 4.508, 21.716], [8.43, 3.253, 23.298], [0.684, 5.726, 17.02], [10.18, 2.105, 23.722], [3.179, 7.352, 23.721], [4.93, 1.782, 21.908], [10.18, 7.356, 23.722], [8.44, 0.234, 17.674], [9.03, 5.314, 15.105], [0.918, 3.213, 16.058], [8.428, 9.758, 21.71], [10.089, 8.826, 19.449], [8.766, 7.567, 17.442], [6.633, 0.404, 20.114], [3.212, 10.484, 19.934], [8.429, 7.032, 21.907], [3.479, 2.812, 20.13], [6.673, 5.673, 20.037], [6.918, 6.835, 18.229], [3.141, 5.404, 20.044], [1.668, 1.735, 18.666], [1.168, 10.194, 19.281], [6.679, 0.667, 22.198], [1.811, 8.165, 18.405], [7.066, 3.137, 19.134], [10.179, 9.796, 23.664], [1.431, 8.503, 23.294], [4.929, 9.755, 21.713], [1.431, 1.784, 21.908], [8.442, 10.094, 19.506], [1.694, 3.688, 19.712], [4.931, 4.506, 21.713], [6.68, 2.103, 23.724], [6.68, 9.794, 23.669], [4.93, 8.501, 23.297], [10.152, 8.657, 14.619], [8.429, 1.784, 21.907], [3.179, 0.667, 22.199], [8.552, 4.276, 19.669], [1.429, 7.033, 21.906], [5.264, 9.434, 19.686], [10.179, 5.918, 22.199], [4.931, 3.252, 23.296], [2.434, 2.946, 13.166], [7.946, 0.843, 16.044], [6.602, 3.208, 17.243], [4.484, 0.114, 11.183], [6.973, 9.739, 15.603], [7.366, 6.91, 13.542], [10.109, 0.702, 20.107], [1.287, 0.612, 14.462], [5.123, 3.124, 13.226], [4.883, 10.398, 18.018], [4.802, 7.724, 18.606], [7.334, 2.156, 14.258], [9.917, 3.145, 13.008], [2.173, 4.694, 16.401], [8.085, 4.073, 13.516], [5.541, 5.233, 17.814], [6.179, 1.571, 16.524], [3.37, 7.856, 17.438], [1.448, 1.263, 16.27], [5.205, 5.576, 16.021], [8.382, 7.613, 15.241], [2.626, 4.066, 17.936], [6.323, 7.006, 16.227]]}, "structure_after_r2SCAN": {"cell_angstrom": [10.5, 10.5, 29.0], "elements": "O O Si O O O O O O Si Si Si Si O O Si O Si O O O Si Si O O Si O O Si O O O O Si O Si Si O O Si O O O O O O O O Si O O O Si O O O O Si Si Si Si O Si Si O O O O O Si O O Hf O O Hf O Hf Hf O O O Hf Hf O O Hf O Hf O Hf O O O Hf O Hf O O O O O Hf O O O O O O O O O O O O O O O O Hf O O Hf Hf O O O Hf O O Hf Hf O O O Hf O O Hf Hf O Hf Hf Hf O Ti Ti O O O O O O O O O O Ti Lu O O Ti Ti Ti Lu O O", "tags": "11001001010010001110111011101010100111100110100101100101011000010011101021212121212121112222221211111221222211121111211111121122221122221221212211111111111111111111111", "positions_angstrom": [[3.83, 5.292, 12.427], [4.539, 8.46, 9.912], [0.344, 5.976, 6.202], [9.718, 9.804, 5.391], [5.2, 2.24, 10.135], [4.152, 6.838, 7.889], [7.251, 0.693, 5.275], [8.813, 2.984, 16.542], [0.529, 8.757, 7.509], [5.888, 0.939, 10.725], [0.458, 9.596, 8.881], [3.5, 6.407, 6.462], [7.28, 7.876, 12.289], [6.832, 5.11, 6.752], [0.654, 3.058, 7.934], [5.507, 4.121, 6.62], [6.789, 0.01, 9.738], [9.935, 9.18, 11.583], [7.771, 5.482, 9.104], [6.113, 8.684, 7.895], [2.956, 2.029, 8.637], [4.152, 2.987, 9.191], [6.997, 5.675, 10.503], [4.323, 5.068, 6.005], [0.51, 7.945, 11.723], [1.985, 7.981, 10.992], [2.611, 6.554, 10.538], [5.189, 3.599, 8.129], [1.345, 2.013, 8.95], [5.562, 2.706, 5.748], [7.499, 4.671, 11.623], [8.28, 10.356, 7.478], [6.832, 1.388, 11.93], [6.818, 10.139, 8.161], [4.544, 0.043, 5.359], [10.759, 10.296, 14.14], [3.938, 4.006, 13.405], [1.298, 10.748, 17.154], [9.748, 9.476, 9.995], [5.759, 1.071, 5.912], [3.595, 9.379, 7.509], [5.779, 8.521, 12.345], [5.33, 0.889, 14.04], [9.48, 6.137, 7.132], [9.771, 0.857, 14.831], [8.721, 3.647, 7.482], [3.735, 7.748, 5.5], [1.738, 8.991, 9.734], [0.486, 8.895, 5.875], [1.113, 2.217, 10.538], [7.454, 7.202, 10.854], [1.92, 6.02, 6.68], [4.563, 8.34, 8.313], [5.357, 5.772, 10.362], [1.916, 9.595, 5.43], [3.376, 4.144, 10.023], [0.292, 7.362, 5.306], [4.539, 9.029, 11.428], [6.295, 1.979, 13.341], [8.717, 0.44, 6.007], [3.476, 9.358, 5.881], [0.119, 4.393, 5.723], [10.071, 3.192, 6.718], [3.825, 5.482, 10.81], [9.642, 1.796, 6.005], [0.574, 0.648, 8.505], [3.083, 8.622, 12.025], [10.614, 10.472, 12.449], [3.935, 4.614, 14.952], [8.234, 5.179, 7.619], [8.526, 8.968, 12.357], [5.866, 0.78, 7.508], [7.122, 6.201, 22.117], [8.667, 5.435, 17.79], [5.374, 7.314, 21.826], [10.078, 4.52, 16.538], [7.121, 4.828, 23.589], [4.063, 1.809, 18.394], [1.875, 3.537, 23.217], [4.115, 9.179, 16.048], [3.624, 4.828, 23.588], [7.507, 8.788, 19.298], [8.874, 8.787, 23.212], [5.266, 4.659, 19.52], [1.876, 10.042, 21.63], [3.778, 6.505, 16.479], [5.482, 10.645, 15.813], [3.615, 1.559, 16.366], [3.622, 6.201, 22.114], [3.623, 10.078, 23.589], [10.624, 0.954, 22.113], [10.623, 4.83, 23.589], [3.624, 2.387, 23.643], [7.124, 7.637, 23.642], [10.855, 7.433, 18.354], [1.875, 4.792, 21.633], [1.031, 2.183, 12.5], [10.475, 6.27, 19.913], [5.334, 3.237, 17.985], [10.684, 3.884, 18.848], [6.718, 4.52, 15.541], [8.872, 4.792, 21.634], [8.874, 3.537, 23.216], [1.103, 5.982, 16.944], [10.624, 2.389, 23.641], [3.623, 7.637, 23.639], [5.374, 2.066, 21.826], [10.624, 7.64, 23.64], [8.87, 0.501, 17.577], [9.434, 5.585, 15.056], [1.319, 3.449, 15.979], [8.872, 10.042, 21.629], [10.507, 9.118, 19.337], [9.166, 7.811, 17.339], [7.07, 0.697, 20.039], [3.66, 10.764, 19.854], [8.873, 7.317, 21.825], [3.938, 3.111, 20.049], [7.122, 5.964, 19.956], [7.32, 7.123, 18.155], [3.589, 5.693, 19.957], [2.078, 2.016, 18.741], [1.595, 10.487, 19.201], [7.123, 0.951, 22.116], [2.216, 8.46, 18.321], [7.49, 3.418, 19.058], [10.623, 10.08, 23.582], [1.875, 8.787, 23.213], [5.373, 10.039, 21.632], [1.875, 2.069, 21.826], [8.867, 10.381, 19.414], [2.12, 3.957, 19.642], [5.374, 4.79, 21.631], [7.124, 2.387, 23.642], [7.124, 10.078, 23.588], [5.374, 8.785, 23.215], [10.523, 8.815, 14.613], [8.873, 2.068, 21.825], [3.623, 0.952, 22.117], [8.971, 4.565, 19.582], [1.873, 7.317, 21.824], [5.68, 9.751, 19.593], [10.623, 6.202, 22.117], [5.374, 3.536, 23.215], [2.672, 3.052, 13.153], [8.348, 1.08, 15.949], [7.026, 3.454, 17.154], [4.615, 0.12, 11.307], [7.364, 9.984, 15.536], [7.524, 6.904, 13.547], [10.527, 0.981, 20.037], [1.633, 0.731, 14.297], [5.363, 3.309, 13.136], [5.309, 10.735, 17.945], [5.212, 8.028, 18.538], [7.638, 2.388, 14.114], [10.18, 3.366, 12.973], [2.579, 4.936, 16.331], [8.339, 4.35, 13.486], [5.93, 5.536, 17.735], [6.598, 1.822, 16.42], [3.769, 8.091, 17.378], [1.85, 1.503, 16.051], [5.611, 5.852, 15.934], [8.745, 7.739, 15.137], [3.058, 4.29, 17.862], [6.716, 7.282, 16.159]]}, "run_times": ["melt and quench of 2 cells with the learned potential PET-MAD, 64 runs (167 atoms): 2,076 to 5,847 s each on 4 vCPUs (AMD EPYC, Intel Xeon).", "r²SCAN relaxation, 128 runs (167 atoms): 122 to 1,165 s each on 16 vCPUs (AMD EPYC, Intel Xeon).", "HSE06 single point, 4 runs (167 atoms): 754 to 1,381 s each on 16 vCPUs (Intel Xeon)."]}